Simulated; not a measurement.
{"formula": "C14H12CdO8S", "space_group": "P2/c", "property": "band gap", "method": {"name": "HSE06, without phonons or spin–orbit coupling, but for the values that name the coupling", "program": "dft", "known_error": "In our tests on crystals other than halides to which it gave 4 to 6 eV, HSE06 missed 14 measured band gaps by 0.4 eV on average, nearly always too narrow, and 28 edges of absorption by as much, either way."}, "notes": ["Coordinates of k are in the reciprocal axes of the conventional cell."], "structure": {"cell": {"a": 12.957, "b": 5.191, "c": 12.046, "beta": 116.84}, "sites": [["Cd", "2e", 0, 0.0338, 0.25], ["H", "4g", 0.0828, 0.2565, 0.5983], ["H", "4g", 0.1151, 0.4078, 0.7263], ["H", "4g", 0.1329, 0.3171, 0.1008], ["H", "4g", 0.2808, 0.0048, 0.2373], ["H", "4g", 0.3386, 0.48, 0.9123], ["H", "4g", 0.486, 0.1703, 0.0474], ["C", "4g", 0.1451, 0.3767, 0.423], ["C", "4g", 0.2115, 0.2888, 0.0917], ["C", "4g", 0.2287, 0.4241, 0.0013], ["C", "4g", 0.2933, 0.1118, 0.1671], ["C", "4g", 0.3264, 0.3768, 0.9835], ["C", "4g", 0.3913, 0.0716, 0.1499], ["C", "4g", 0.4086, 0.2015, 0.0587], ["O", "4g", 0.0863, 0.2446, 0.682], ["O", "4g", 0.0778, 0.2643, 0.4567], ["O", "4g", 0.1447, 0.3223, 0.3194], ["O", "4g", 0.4539, 0.2813, 0.8216], ["S", "2f", 0.5, 0.8574, 0.25]], "relaxed_in": "r²SCAN+rVV10", "starting_structure": "a measured one from the Crystallography Open Database"}, "values": {"band_gap_eV": 4.4, "gap_type": "direct", "valence_top_at": "zone-boundary point k = (0, 0.5, 0)", "conduction_bottom_at": "zone-boundary point k = (0, 0.5, 0)", "least_direct_gap_eV": 4.4, "band_gap_with_spin_orbit_eV": 4.4}, "ground_state": {"method": "r²SCAN+rVV10", "program": "dft", "energy_above_hull_meV_per_atom": 198, "band_gap_eV": 3.63, "magnetic_order": "none"}, "notes_on_the_results": {"notes": ["The valence bands are as high at the zone-boundary point k = (0.5, 0.5, 0), to within 0.01 eV.", "Spin–orbit coupling doesn't change the gap in r²SCAN on this structure, and so is taken not to change HSE06's.", "The remaining notes are on the crystal's structure and ground state.", "Its volume ends 6% smaller than in the measured structure from which it began. The calculation leaves out thermal and zero-point expansion."]}, "run_times": {"this_property": ["HSE06 single point with band energies (72 atoms, 12 k-points, bands at 6 k-points): 38 s on 32 vCPUs (AMD EPYC).", "r²SCAN single point, 2 runs (72 atoms): 12 s (16 k-points) and 19 s (63 k-points) on 16 vCPUs (AMD EPYC).", "r²SCAN single point with band energies, 2 runs (72 atoms, 16 k-points): 15 s (bands at 11 k-points) and 27 s (bands at 48 k-points) on 16 vCPUs (AMD EPYC).", "r²SCAN+SOC single point with band energies (72 atoms, 16 k-points, with a search for the band edges over many further k-points): 43 s on 16 vCPUs (AMD EPYC).", "Together these used 51 vCPU-minutes.", "Of these, the runs added for a study of the band edges with spin–orbit coupling (methods run: r²SCAN, r²SCAN+SOC) used 31 vCPU-minutes.", "A calculation may also rest on runs that weren't added for it."]}}